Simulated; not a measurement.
{"formula": "Ba2Au2Zn3", "space_group": "C2/m", "property": "orbital make-up of the electronic states", "method": {"name": "r²SCAN, with Löwdin's projections of the states", "program": "our DFT code", "known_error": "In our tests on 61 crystals, our DFT code and VASP agreed within 0.05 eV on a centre and 1 point on a share nine times in ten, but another choice of orbitals often changes a share by 10 to 60% of itself, and typically moves a centre by 0.1 eV, or by 0.3 for an early metal's d and 0.7 for a metal's p."}, "notes": ["Our DFT code projects the states on free atoms' orbitals, made orthogonal by Löwdin's method, and our own script averages over energy, so counts and shares are approximate.", "A shell's centre is the mean energy of the middle 80% of its filled states, over all its element's atoms, and its marks are the means around their 10% and 90% points. Its count includes its share of the bonds, so a formally empty shell has one too.", "In our tests against measurement (in arXiv:1505.05245 and arXiv:2007.11150), r²SCAN put the d states of Zn and Cd 1.6 to 3.2 eV too high.", "Energies are from the Fermi level, and states are counted down to −12 eV, or −17 for Ba 5p and Zn 3d. A shell may have gaps between its marks, so its centre is a mean and needn't be a level. Weight in a distant band can pull a mark far out, and the centre too.", "Densities of states are of both spins, and are converged to about 5%, except beside narrow peaks and in dips. Those at the Fermi level are averaged over about 0.1 eV, so beside a steep edge they take in its tail.", "The empty d shell of Ba is projected on for the shares, and not for the counts.", "The d shell of Ba is wide enough to take in part of the neighbours' states, so its weight at the Fermi level can be too high.", "These states are calculated without spin–orbit coupling, which would split Au 5d and Ba 5p."], "caution": "Some of these results are doubtful; see the notes after them.", "values": {"filled_shells": {"Ba 5p": {"electrons_per_atom": 6.0, "centre_eV": -14.18, "lower_mark_eV": -14.6, "upper_mark_eV": -13.9}, "Au 5d": {"electrons_per_atom": 9.8, "centre_eV": -4.93, "lower_mark_eV": -6.2, "upper_mark_eV": -4.2}, "Zn 3d": {"electrons_per_atom": 10.0, "centre_eV": -7.49, "lower_mark_eV": -7.8, "upper_mark_eV": -7.0}}, "states_at_the_fermi_level_per_eV_per_atom": 0.63, "mean_states_per_eV_per_atom_in_ranges_from_the_fermi_level": {"−1.5 to 0 eV": 0.39, "−0.3 to 0 eV": 0.56, "0 to 0.3 eV": 0.55, "0 to 1.5 eV": 0.6}, "shares_at_the_fermi_level_percent": {"Ba 5d": 49, "Au 5d": 3, "the rest": 47}, "states_at_the_fermi_level_per_eV_per_atom_of_its_element": {"Ba 5d": 1.09, "Au 5d": 0.074, "Zn 3d": 0.006}}, "structure": {"cell": {"a": 11.984, "b": 4.246, "c": 7.914, "beta": 119.85}, "sites": [["Ba", "4i", 0.3702, 0, 0.2443], ["Au", "4i", 0.3631, 0, 0.7936], ["Zn", "2a", 0, 0, 0], ["Zn", "4i", 0.1565, 0, 0.4259]], "relaxed_in": "r²SCAN", "starting_structure": "a calculated one from the Alexandria database"}, "ground_state": {"method": "r²SCAN", "program": "our DFT code", "energy_above_hull_meV_per_atom": 84, "magnetic_order": "none"}, "notes_on_the_results": {"notes": ["Within 1.5 eV of the Fermi level the density of states, per eV and atom and averaged over about 0.1 eV, is highest (0.71) at +0.65 eV. Within 1.5 eV of the Fermi level it is lowest (0.29) at −1.10 eV.", "The rest of the states lies in shells that aren't named, such as most elements' outer s, or in no orbital, as between the atoms. At the Fermi level it is so large that the named shells are a poor description. Most metals' empty p shells aren't projected on, so their neighbours' counts and shares take in part of that weight."]}, "run_times": {"this_property": ["Our DFT code, r²SCAN single point with density of states, 2 runs (7 atoms, 10×10×10 k-mesh, 18×18×18 k-mesh for the density of states): 1.9 to 3.9 min each on 16 vCPUs (Intel Xeon).", "Of these, the runs added for the analysis of the shells (methods run: r²SCAN) used 30 vCPU-minutes.", "Of these, the runs added for the analysis of the Fermi level (methods run: r²SCAN) used 62 vCPU-minutes.", "A calculation may also rest on runs that weren't added for it."]}}